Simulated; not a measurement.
{"formula": "Sm6Co2Ga", "space_group": "Immm", "property": "electric field gradients and quadrupole couplings", "method": {"name": "r²SCAN", "program": "our DFT code", "known_error": "In our tests on 74 crystals, none a known magnet or with a U, 83 quadrupole couplings lay typically 10% from the measured ones, but small ones can be far off, and in four salts with nearly degenerate d orbitals Fe's Mössbauer splittings were mostly 1.6 to 3 times too large."}, "notes": ["The gradients are for atoms at rest. Vzz is the tensor's principal value of largest size. A coupling is the size of eQVzz/h, for the isotope's tabulated quadrupole moment Q (Stone, IAEA, INDC(NDS)-0833, 2021). A site's number counts its element's sites in the structure's order.", "The gradients are those of the magnetic state, whose order, uneven filling of the orbitals or slight distortion can give a site a gradient or an asymmetry that the structure's symmetry forbids. Where it makes a site's atoms differ, the largest is given. An NQR line leaves out the hyperfine field of that order, which would split it.", "In our tests on five metals of lanthanides with 4f in the core, each relaxed in both codes, our DFT code's and VASP's gradients at atoms other than the lanthanide and Pt differed by up to a quarter, and small ones and their asymmetries by more.", "Any hyperfine field from the 4f moments of Sm is left out.", "The remaining notes are on the crystal's structure and ground state.", "Sm is calculated as trivalent, with its 4f electrons held in the core, so their moment and levels are left out. Its PAW file is pslibrary's, regenerated with an added f projector that was set by agreement with VASP.", "r²SCAN puts the magnetic metals Cr, Fe and Co too low in energy beside many of their compounds, so one that has been made can seem unstable, most of all where that element is among its competing phases.", "r²SCAN can give a metal moments that are too large, or that the real one lacks, and can choose the wrong order."], "caution": "Some of these results are doubtful; see the notes after them.", "structure": {"cell": {"a": 9.388, "b": 9.897, "c": 10.009}, "sites": [["Sm", "8l", 0, 0.306, 0.2383], ["Sm", "8m", 0.1866, 0, 0.1718], ["Sm", "8n", 0.28, 0.3221, 0], ["Co", "4g", 0, 0.1681, 0], ["Co", "4i", 0, 0, 0.3896], ["Ga", "2b", 0, 0.5, 0.5], ["Ga", "2d", 0.5, 0, 0.5]], "relaxed_in": "r²SCAN", "starting_structure": "a calculated one from the Materials Project"}, "values": {"sites": {"Sm1": {"Vzz_1e21_V_per_m2": null}, "Sm2": {"Vzz_1e21_V_per_m2": null}, "Sm3": {"Vzz_1e21_V_per_m2": null}, "Co1": {"Vzz_1e21_V_per_m2": -3.75, "asymmetry": 0.83, "isotope": "59Co", "quadrupole_coupling_size_MHz": 38.0, "highest_NQR_line_MHz": 7.55}, "Co2": {"Vzz_1e21_V_per_m2": -4.04, "asymmetry": 0.91, "isotope": "59Co", "quadrupole_coupling_size_MHz": 41.0, "highest_NQR_line_MHz": 8.01}, "Ga1": {"Vzz_1e21_V_per_m2": -2.18, "asymmetry": 0.67, "Vzz_axis": "along c", "isotope": "69Ga", "quadrupole_coupling_size_MHz": 9.03, "highest_NQR_line_MHz": 4.84}, "Ga2": {"Vzz_1e21_V_per_m2": -0.78, "asymmetry": 0.16, "Vzz_axis": "along a", "isotope": "69Ga", "quadrupole_coupling_size_MHz": 3.24, "highest_NQR_line_MHz": 1.63}}}, "ground_state": {"method": "r²SCAN", "program": "our DFT code", "energy_above_hull_meV_per_atom": 25, "magnetic_order_without_4f_moments": "antiferromagnetic"}, "notes_on_the_results": {"notes": ["In 10²¹ V/m², Vzz comes out as +11.6 (asymmetry 0.71) at Sm1, +3.31 (asymmetry 0.12) at Sm2 and −14.3 (asymmetry 0.14) at Sm3. That isn't given as a value, since the 4f electrons are frozen as a round shell, which leaves out their own gradient.", "By Löwdin's projections, Ga1's p orbital along the axis of Vzz holds 0.87 electrons, and the two across it 0.88 each on average; Ga2's p orbital along the axis of Vzz holds 0.86 electrons, and the two across it 0.83 each on average. These counts move charge from anions to cations, so they compare only between sites with like neighbours, and to about 0.03 electron. In our tests an imbalance of under 0.2 electron followed the gradient poorly.", "At Co1 and Co2, a coarser mesh of k-points may change the gradient by up to a quarter, or by 0.04 × 10²¹ V/m² where it is small.", "Where the asymmetry is near 1, Vzz's sign and axis say little."]}, "run_times": {"this_property": ["Our DFT code, r²SCAN single point with electric field gradients, 2 runs (36 atoms, spin-polarised): 3.8 min (54 k-points) and 8.9 min (108 k-points) on 16 vCPUs (AMD EPYC).", "Our DFT code, r²SCAN single point (36 atoms, 96 k-points, spin-polarised): 7.2 min on 16 vCPUs (AMD EPYC).", "Together these used 5.3 vCPU-hours."]}}